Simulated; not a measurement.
{"formula": "CoSn2", "space_group": "I4/mcm", "property": "dilute substitutional solute", "of": {"solute": "Ru"}, "method": {"name": "r²SCAN supercell, relaxed in a fixed cell and corrected for its strain", "program": "dft", "known_error": "In pure non-magnetic metals, plain r²SCAN missed 22 measured heats of solution by 0.13 eV on average and up to 0.5, 32 changes of volume by 0.6 Å³ and up to 3.8, with transition metals' the worst, and 18 bindings with a vacancy by 0.07 eV and up to 0.2, and all three heats at saturation were 0.3 to 0.7 eV too high; no compound was checked; no magnet was checked in this functional."}, "notes": ["One atom of Ru took the place of one of Co or Sn in an antiferromagnetic supercell of 48 atoms that repeats every 10.5 Å, and the atoms were relaxed in the fixed cell. Each of two unlike sites was calculated.", "The values leave out spin–orbit coupling.", "The remaining notes are on the crystal's structure and ground state.", "A real form can lie above another if it is made at high pressure or temperature. DFT can also misrank two forms, as r²SCAN puts rutile above anatase, and hcp Co above bcc.", "r²SCAN puts the magnetic metals Cr, Fe and Co too low in energy beside many of their compounds, so one that has been made can seem unstable, most of all where that element is among its competing phases. r²SCAN puts grey tin, the reference for Sn, about 0.1 eV per atom too far below white tin, the metal (against the real difference in Mehl et al., arXiv:2010.07168). So a metal's formation energy can be about 0.1 eV too high for each Sn atom, as our fit to measured intermetallics also finds, with a wide scatter. That changes its energy above the hull only where elemental Sn is a competing phase.", "r²SCAN can give a metal moments that are too large, or that the real one lacks, and can choose the wrong order."], "caution": "Some of these results are doubtful; see the notes after them.", "structure": {"cell": {"a": 6.32, "c": 5.452}, "sites": [["Co", "4a", 0, 0, 0.25], ["Sn", "8h", 0.1671, 0.6671, 0]], "relaxed_in": "r²SCAN", "starting_structure": "a measured one from the Crystallography Open Database"}, "values": {"heat_of_solution_from_its_element_eV": null, "heat_of_solution_at_saturation_eV": null, "change_of_volume_Å3_per_solute_atom": null}, "ground_state": {"method": "r²SCAN", "program": "dft", "energy_above_hull_meV_per_atom": 112, "magnetic_order": "antiferromagnetic"}, "notes_on_the_results": {"notes": ["With the Ru on Co, a check fails. It changes the moments of atoms over 5.2 Å away by up to 0.6 μB, so the supercell has left the crystal's magnetic state. So the numbers below are only as calculated, and none counts as a value.", "Its heat of solution on Co is −0.77 eV, counted from hcp Ru (space group P6_3/mmc), so dissolving it gives off heat. By these energies the host lies above a mixture of other phases, and so can't grow in equilibrium. The conditions that those would set stand in for its growth, with a chemical potential, counted from the element at 0 K, of 0.00 eV for Co. The heat would be 1.21 eV on Sn. At saturation the heat on Co is −0.22 eV, with chemical potentials, counted from the elements at 0 K, of −0.55 eV for Ru and 0.00 eV for Co, in equilibrium with elemental Co, elemental Sn and solid Ru₃Sn₇ from the Materials Project. With little or no cost even then, it may dissolve far beyond the dilute limit, or form a compound that isn't listed. The host lies 112 meV per atom above its competing phases of other formulas, and is taken as level with them for the chemical potentials, which is a convention: setting them by the host and some of those phases could move a heat by many times that much.", "With the Ru on Co, relaxing moves the nearest atoms: 8 Sn by 0.03 Å outwards; 2 Co by 0.08 Å outwards. The Ru stays on the site, and as nearest neighbours has 8 Sn at 2.75 Å and 2 Co at 2.80 Å. By the cell's stress and the host's bulk modulus, each atom of Ru would swell the crystal by 6.0 Å³, or 33% of a mean atom's volume. The Ru has next to no moment.", "On Sn the Ru would change the volume by +0.7 Å³, ends 0.92 Å off the site, has a moment of 0.17 μB, and has 4 Sn at 2.60 to 2.68 Å and 4 Co at 2.70 to 2.77 Å.", "No site between the atoms was calculated. Each cell was relaxed again after the Ru had been pushed 0.3 Å off its place, so that no symmetry could hold it. That lowered the cell's energy by 0.05 eV for the lone Ru on Sn, and the results above are for that form. A lower form may still have been missed. Zero-point motion and the entropy of vibrations are left out.", "The remaining notes are on the crystal's structure and ground state.", "Another structure of this formula, one built by analogy with a form of IrSn₂, in space group Fm-3m, lies 55 meV per atom below the crystal."]}, "run_times": {"this_property": ["Choice of a supercell: 3 s on 16 vCPUs (AMD EPYC).", "r²SCAN single point (12 atoms, 768 k-points, spin-polarised): 14 s on 16 vCPUs (AMD EPYC).", "r²SCAN single point, 11 runs (spin-polarised): from 18 s (12 atoms, 768 k-points) to 12 min (48 atoms, 192 k-points) on 16 vCPUs, summing to 37 min.", "r²SCAN relaxation in a fixed cell, 7 runs (48 atoms, 3×3×3 k-mesh, spin-polarised): from 84 s (4 steps) to 7.5 min (10 steps) on 16 vCPUs (AMD EPYC), summing to 24 min.", "Together these used 17 vCPU-hours.", "Its runs, timed or not, include those on the perfect crystal, but not any shared ones behind its elements' energies and its competing phases."]}}